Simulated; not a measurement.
{"step": "Ni(CH2CHCH2)(Cp)* → Ni(cyclo[CCHCHCHCH])(CH2CHCH2)* + H*", "covered_by": "I*, 3 in the cell, or 3.2 a nm²", "abbreviations": {"Cp": "cyclopentadienyl, C5H5"}, "face": "NiAl(110)", "about": "Part of a network of reactions for the thermal atomic layer deposition of NiAl on itself. The slab was cut from the crystal at rev-vdW-DF2's lattice (a = 2.881 Å), and is 6.2 Å thick, with its lowest 50% of atoms held and Al and Ni outermost. In rev-vdW-DF2 it had the lowest surface energy of 8 endings of 5 low-index faces that aren't polar, each in its smallest cell, at chemical potentials midway between those of the film's equilibria with its two neighbouring solids. In rev-vdW-DF2's tests of this slab with Cl, CO and an adatom, a finer k-mesh than the energies' moved an energy of adsorption by up to 0.02 eV (1.2%), a wider cell (where the site was the same) by 0.01 eV (1.1%), and more held layers by 0.04 eV (2.9%), where the percentages are of those energies' mean size.", "method": "Plane-wave PAW DFT in our DFT code. rev-vdW-DF2 made the structures and vibrations, from starts that learned potentials proposed, and r²SCAN+rVV10, optB88-vdW and RPBE are single points on those structures. optB88-vdW is close kin to rev-vdW-DF2, so their agreement shows little. RPBE has no dispersion, so it binds large fragments too weakly, to the slab and to each other. A star marks what is adsorbed. Energies are electronic, with no zero-point energy unless they say so. PET-MAD ran with D3 dispersion. The slab is Al32Ni32, with its lowest 32 atoms held, in a cell of 0.94 nm² by 27.5 Å, with a dipole correction. Its k-mesh is 2×2 shifted for structures and 3×3 for energies, which are extrapolated from a Gaussian smearing of 0.2 eV. Each energy had a search for lower electronic states. rev-vdW-DF2's also tested for a magnet, and the other methods have spin only where it found one. In a bond or a structure the slab's atoms are marked (s) and the layer's (l), and z is from the slab's highest atom under the layer alone. Atoms count as bonded within 1.22 times the sum of their covalent radii plus 0.1 Å, and hollows of different stacking aren't told apart. Wavenumbers are with the slab held still, so by the reduced mass the stretch of a bond to one of its atoms is too low, by up to about half where that atom is much the lighter. The layer is held still too, so the stretch of a heavy atom's bond to one of its light atoms can be several times too low. The layer's copies are spectators, and whatever the equation names is added to them. Every structure has that same count, which stay whole on the slab but are arranged anew, and its energy is taken against the layer alone, as its own search arranged it, which needn't be the lowest way. What is added can squeeze the spectators into the rest of a small cell, which can cost more than on a wide face at this coverage. Only a metal atom that is added, bare or in a complex, may bond to spectators, and not if one of its ligands is their like. Any other bond to one counts as another species, and so as another step. Whether such a layer would form, or last at a process's temperature, isn't tested here. Each reactant and product is at its lowest found, in a cell of its own with the whole layer. But Ni(CH2CHCH2)(Cp)* was sought by landing the free molecule, so a lower form may lie behind a barrier. A path may pass through such a form, and the values still count from the given one.", "the_layer_alone_in_rev-vdW-DF2": {"copies_by_their_bonds": {"I to 2 Al and 2 Ni": 3}}, "search": "The learned potential PET-MAD began 18 scans and 40 guesses with the bonds half made, tried tops in 64 further arrangements of the spectators, and refined the lowest. DFT tried 3 of its lowest paths, and a lower one may exist. Moves between sites, of the spectators too, are taken to be faster than the step.", "known_errors": ["Against 15 barriers of small molecules on Ru, Rh, Ir and NiAl, derived from measurements (three are those of functionals that match molecular beams, one of them RPBE), the mean absolute error was 0.41 eV (46% of the mean size) in rev-vdW-DF2, 0.50 (55%) in r²SCAN+rVV10, 0.35 (39%) in optB88-vdW and 0.16 (18%) in RPBE. On average rev-vdW-DF2 put the 7 from the gas 0.56 eV (77%) too low, the 5 splittings on the surface 0.29 eV (31%) too low and the 3 recombinations 0.28 eV (22%) too high. In rev-vdW-DF2, 29 differences between them of over 0.2 eV (0.87 on average) were 58% off, and 86% had the right sign. So rev-vdW-DF2 missed our pass mark (0.2 eV and 25%, with differences under 50% off and 85% right in sign). RPBE met it. Trends between faces are barely tested. No measured case had a halogen, a precursor or a large ligand, or was on Mo or a silicide.", "In all 26 whole reactions that were checked against tabulated enthalpies (of metal halides, carbonyls and RuO₄), all four methods put the way from the gaseous precursor to the film too far uphill, by a mean 1.6 to 1.9 eV a molecule (47% to 57% of the mean size). Their spread doesn't show this error, and how it's shared among the steps is unknown.", "That check is of clean faces. Among spectators only two values were checked, water's binding among O on Ru and CO's barrier to burning among O on Rh (with 0.44 of a layer, against the measured 0.5), and the mean absolute error was 0.18 eV (20% of the mean size) in rev-vdW-DF2, 0.33 (37%) in r²SCAN+rVV10, 0.18 (21%) in optB88-vdW and 0.27 (30%) in RPBE. These are too few for a pass.", "A lower arrangement may exist. A fragment that is no step's reactant has seldom had such a start.", "Of 161 random states and tops on covered faces, a search twice as long from another seed found one lower by over 0.1 eV for 29 (18%), by 1.12 eV at most, and only a higher one for 25. It found one for 1 of the 2 that had none.", "In 14 random cases with no spin in the narrower cells, VASP's r²SCAN+rVV10 gave the saddles' heights over their two ends within 0.008 eV of this program's on average (1.0% of their mean size), and 0.04 eV at worst."], "outcome": "The top is a saddle that was converged on DFT's forces, with a negative curvature along its mode. DFT relaxations from its two sides gave the structures before and after it. Those could stop at 0.05 eV/Å, so either may be a shelf and no true minimum.", "top_above_the_reactants_eV": {"covered": {"rev-vdW-DF2": 0.91, "r²SCAN+rVV10": 0.8, "optB88-vdW": 1.01, "RPBE": 1.42, "range": "0.62 eV, 60% of their mean size (0.21 eV without RPBE)"}, "clean": {"rev-vdW-DF2": 0.79, "r²SCAN+rVV10": 0.69, "optB88-vdW": 0.89, "RPBE": 1.32}}, "top_above_the_free_molecule_eV": {"covered": {"rev-vdW-DF2": 0.22, "r²SCAN+rVV10": 0.1, "optB88-vdW": 0.16, "RPBE": 1.75, "range": "1.65 eV, 296% of their mean size (0.12 eV without RPBE)", "signs": "agree"}, "clean": {"rev-vdW-DF2": 0.19, "r²SCAN+rVV10": 0.02, "optB88-vdW": 0.2, "RPBE": 1.5}}, "top_above_the_products_eV": {"covered": {"rev-vdW-DF2": 1.41, "r²SCAN+rVV10": 1.53, "optB88-vdW": 1.33, "RPBE": 0.6, "range": "0.93 eV, 76% of their mean size (0.20 eV without RPBE)"}, "clean": {"rev-vdW-DF2": 1.61, "r²SCAN+rVV10": 1.74, "optB88-vdW": 1.54, "RPBE": 1.18}}, "reaction_energy_eV": {"covered": {"rev-vdW-DF2": -0.5, "r²SCAN+rVV10": -0.73, "optB88-vdW": -0.32, "RPBE": 0.81, "range": "1.54 eV, 261% of their mean size (0.41 eV without RPBE)", "signs": "differ, but only by RPBE's"}, "clean": {"rev-vdW-DF2": -0.82, "r²SCAN+rVV10": -1.05, "optB88-vdW": -0.65, "RPBE": 0.15}}, "rise_of_the_top_from_the_clean_face_eV": {"rev-vdW-DF2": 0.04, "r²SCAN+rVV10": 0.08, "optB88-vdW": -0.04, "RPBE": 0.25, "range": "0.29 eV, 283% of their mean size (0.12 eV without RPBE)", "signs": "differ"}, "rates": {"about": "By transition-state theory, at kT/h over the highest in free energy of the top and the two sides, with no tunnelling, diffusion or count of equivalent paths. Where two fragments meet, a constant is per site, and is to be multiplied by both coverages. The adsorbate's atoms vibrate harmonically on a rigid slab, with imaginary modes and those under 50 cm⁻¹ raised to that, which understates the entropy of what is loosely bound. They leave out the layer's own vibrations and the entropy of its arrangements.", "°C": [200, 300, 400], "forward": {"rev-vdW-DF2_zero_point_change_to_the_top_eV": -0.18, "rev-vdW-DF2_prefactor_over_the_top_at_300_°C_per_s": "7.5e+11", "log10_rate_constant_per_s": {"rev-vdW-DF2": [4.1, 5.5, 6.5], "r²SCAN+rVV10": [5.2, 6.4, 7.3], "optB88-vdW": [3.0, 4.6, 5.7], "RPBE": [-1.3, 1.0, 2.7], "range": [6.5, 5.4, 4.6], "range_without_RPBE": [2.2, 1.8, 1.6]}}, "backward": {"rev-vdW-DF2_zero_point_change_to_the_top_eV": 0.0, "rev-vdW-DF2_prefactor_over_the_top_at_300_°C_per_s": "1.1e+14", "log10_rate_constant_per_s": {"rev-vdW-DF2": [-0.9, 1.7, 3.6], "r²SCAN+rVV10": [-2.3, 0.6, 2.7], "optB88-vdW": [-0.2, 2.4, 4.1], "RPBE": [7.6, 8.8, 9.6], "range": [9.9, 8.2, 6.9], "range_without_RPBE": [2.1, 1.8, 1.4]}}, "from_the_gas": {"about": "Of an ideal gas that is trapped at every collision, and then either leaves or takes this step, on 15 sites a nm². It assumes a free way to where the path begins, which may be a ready hole in the layer, so the real chance may be orders of magnitude lower.", "collisions_per_site_and_s_at_10_Pa": [6300.0, 5700.0, 5300.0], "log10_chance_per_collision_if_the_way_in_is_free": {"rev-vdW-DF2": [-6.1, -5.8, -5.5], "r²SCAN+rVV10": [-4.8, -4.7, -4.6], "optB88-vdW": [-5.5, -5.2, -5.0], "RPBE": [-22.4, -19.2, -17.0], "range": [17.6, 14.5, 12.4], "range_without_RPBE": [1.3, 1.1, 0.9]}}}, "in_rev-vdW-DF2": {"apart": {"Ni(CH2CHCH2)(Cp)*": "no bond to the slab", "Ni(cyclo[CCHCHCHCH])(CH2CHCH2)*": "Ni to 1 Al and 2 Ni; C to 1 Ni (×3); C to 1 Al; C to 1 Al and 1 Ni", "H*": "H to 1 Al and 2 Ni"}, "along_the_path": {"before": {"eV_against_the_top_on_the_structures_mesh": -0.89, "parting_C16–H17_Å": 1.09, "bonded": "it lies clear of the slab"}, "top": {"eV_against_the_top_on_the_structures_mesh": 0.0, "parting_C16–H17_Å": 1.59, "bonded": "C to 1 Ni; H to 1 Ni"}, "after": {"eV_against_the_top_on_the_structures_mesh": -0.5, "parting_C16–H17_Å": 2.79, "bonded": "C to 1 Al and 1 Ni; H to 1 Al and 2 Ni"}}, "at_the_top": {"bonds_to_the_slab_Å": {"C16–Ni(s)": [2.0], "H17–Ni(s)": [1.58]}, "own_bonds_Å": {"Ni1–C2": 2.0, "Ni1–C5": 1.94, "C2–C5": 1.42, "Ni1–C7": 2.0, "C5–C7": 1.42, "Ni1–C10": 2.13, "Ni1–C12": 2.13, "C10–C12": 1.41, "Ni1–C14": 2.06, "C12–C14": 1.44, "Ni1–C16": 2.15, "C14–C16": 1.45, "Ni1–C18": 2.04, "C10–C18": 1.44, "C16–C18": 1.45}, "bader_charge_e": -0.33, "bader_charges_e": {"Ni1": 0.57, "C2": -0.13, "C5": -0.08, "C7": -0.14, "C10": -0.1, "C12": -0.1, "C14": -0.12, "C16": -0.28, "C18": -0.15}, "work_function_eV": {"the_layer_alone": 4.39, "with_it": 3.7}, "wavenumbers_cm-1": "953i 40 54 58 70 90 128 150 186 201 283 327 350 375 413 461 536 562 568 602 711 743 754 804 817 824 847 863 889 894 902 929 1002 1004 1009 1039 1102 1159 1171 1199 1263 1302 1346 1369 1406 1419 1446 1463 2995 3003 3048 3072 3093 3098 3120 3130 3141", "to_the_nearest_spectators_Å": ["H19–I(l) 3.21", "C18–I(l) 3.56", "C14–I(l) 3.79"], "structure_Å": "Ni1 0.00 0.00 3.73; C2 0.92 1.77 3.90; H3 0.84 2.21 2.90; H4 1.91 1.81 4.34; C5 -0.23 1.64 4.73; H6 -0.13 1.56 5.81; C7 -1.45 1.33 4.08; H8 -1.69 1.76 3.10; H9 -2.31 1.02 4.67; C10 1.12 -1.74 4.23; H11 1.88 -1.81 5.01; C12 -0.25 -2.02 4.36; H13 -0.77 -2.36 5.26; C14 -0.88 -1.75 3.09; H15 -1.94 -1.87 2.88; C16 0.13 -1.41 2.11; H17 0.19 -0.13 1.15; C18 1.35 -1.29 2.89; H19 2.32 -0.95 2.51; Ni(s) -0.19 -1.29 0.15; I(l) 5.37 -0.05 2.16; I(l) 2.02 -4.70 2.12; I(l) -2.55 -5.01 2.13"}}, "notes": ["In RPBE the reactant lies above the free molecule at this structure, so barriers and rates from that state mean little there."], "doubts": ["Some of these results are doubtful; see the notes after them."], "notes_on_the_results": {"doubts": ["Ni(cyclo[CCHCHCHCH])(CH2CHCH2)* has a ring that lies on the surface, and holds its Ni by only one carbon, so it's well on the way to splitting.", "Ni(cyclo[CCHCHCHCH])(CH2CHCH2)* on the clean face has a ring that lies on the slab, and holds its Ni by only one carbon, so it's well on the way to splitting."]}, "run_times": ["a search for a fragment's layers with the learned potential PET-MAD (74 atoms): 964 s on 16 vCPUs (AMD EPYC).", "anneals by molecular dynamics, and relaxations with a learned potential, and not DFT (67 atoms): 43 s on one shared H100.", "relaxations with a learned potential, and not DFT (67 atoms): 1 s on one shared H100.", "rev-vdW-DF2 relaxation of a slab in our DFT code, 5 runs (67 atoms): 32 to 63 s each on 16 vCPUs (AMD EPYC).", "rev-vdW-DF2 single point on a slab in our DFT code, with a search for lower electronic states, 4 runs (67 to 86 atoms): 17 to 249 s each on 16 vCPUs (AMD EPYC).", "a search for a fragment's poses with the learned potential PET-MAD (83 atoms): 592 s on 16 vCPUs (AMD EPYC).", "a search for a step's saddles with the learned potential PET-MAD, 2 runs (83 to 86 atoms): 963 to 1,700 s each on 16 vCPUs (AMD EPYC).", "a search for a fragment's poses among spectators with the learned potential PET-MAD (86 atoms): 198 s on 16 vCPUs (AMD EPYC).", "rev-vdW-DF2 search for a saddle and its ends in our DFT code, with the learned potential PET-MAD choosing the steps (86 atoms): 2,191 s on 16 vCPUs (AMD EPYC).", "r²SCAN+rVV10 single point on a slab in our DFT code, with a search for lower electronic states, 2 runs (67 to 86 atoms): 114 to 494 s each on 16 vCPUs (AMD EPYC, Intel Xeon).", "optB88-vdW single point on a slab in our DFT code, with a search for lower electronic states, 2 runs (67 to 86 atoms): 27 to 58 s each on 16 vCPUs (AMD EPYC, Intel Xeon).", "RPBE single point on a slab in our DFT code, with a search for lower electronic states, 2 runs (67 to 86 atoms): 31 to 69 s each on 16 vCPUs (AMD EPYC, Intel Xeon).", "rev-vdW-DF2 force constants of an adsorbate by finite differences in our DFT code, 4 runs (86 atoms): 333 to 736 s each on 16 vCPUs (AMD EPYC)."]}